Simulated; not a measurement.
{"formula": "Ti5Ta5Nb2", "space_group": "P-1", "property": "relaxed structure and formation energy", "method": {"name": "r²SCAN", "program": "dft", "known_error": "On alloys and other crystals with few anions or none in our tests, it missed measured formation enthalpies by 0.05 eV per atom and volumes by 1.5% on average. Its competing phases and elements may have used any of our builds. Put on one zero, their energies agreed within 0.13 meV per atom in nine of ten, but about one magnetic run in fifty ended in another state."}, "notes": ["A learned potential took the relaxation's first steps, and DFT finished it. No distortion of lower symmetry was looked for, except any that an order of spins or orbitals brings, so the crystal may be unstable against one.", "The values with spin–orbit coupling rest on a further run, with no atom moved. All the others leave it out.", "The hull is built from a list of measured and predicted phases of these elements, in the same method. Most of those were relaxed by a learned potential and then loosely by DFT, which in a few left the potential's cell as it was.", "In our tests the cohesive energies of 22 transition metals missed by 0.4 eV per atom on average, and a compound carries its elements' errors in proportion.", "The states at the Fermi level are averaged over about 0.1 eV.", "A label such as Ti1 counts that element's sites, in the structure's order.", "The formation energy is relative to ω-Ti (lower in r²SCAN than its usual form), bcc Ta and bcc Nb.", "Our list of phases has no other structure of this formula, so none was compared."], "structure": {"cell": {"a": 2.846, "b": 7.137, "c": 10.756, "alpha": 100.38, "beta": 94.43, "gamma": 97.48}, "sites": [["Ti", "1a", 0, 0, 0], ["Ti", "2i", 0.2286, 0.3319, 0.4138], ["Ti", "2i", 0.2894, 0.6586, 0.0854], ["Ta", "1f", 0.5, 0, 0.5], ["Ta", "2i", 0.0232, 0.3327, 0.6689], ["Ta", "2i", 0.4538, 0.6729, 0.8315], ["Nb", "2i", 0.2523, 0.0028, 0.7508]], "relaxed_in": "r²SCAN", "before_relaxation": {"source": "a calculated one from the Alexandria database", "space_group": "P-1", "cell": {"a": 2.861, "b": 7.155, "c": 10.765, "alpha": 100.5, "beta": 94.68, "gamma": 97.59}, "sites": [["Ti", "1a", 0, 0, 0], ["Ti", "2i", 0.2352, 0.3311, 0.4142], ["Ti", "2i", 0.2903, 0.6597, 0.0851], ["Ta", "1f", 0.5, 0, 0.5], ["Ta", "2i", 0.0189, 0.3341, 0.6683], ["Ta", "2i", 0.4611, 0.673, 0.8323], ["Nb", "2i", 0.2524, 0.0025, 0.7512]]}}, "values": {"formation_energy_eV_per_atom": 0.057, "energy_above_hull_meV_per_atom": 62, "cohesive_energy_eV_per_atom": 6.28, "band_gap_eV": 0.0, "states_at_fermi_level_per_eV_per_atom": 1.52, "unenhanced_sommerfeld_coefficient_mJ_per_K2_per_mol_of_atoms": 3.58, "density_g_per_cm3": 10.42, "volume_Å3_per_atom": 17.66, "magnetic_order": "none", "formation_energy_with_spin_orbit_eV_per_atom": 0.053, "band_gap_with_spin_orbit_eV": 0.0, "states_at_fermi_level_with_spin_orbit_per_eV_per_atom": 1.49, "dimensions_of_bonding": 3, "is_polar": false, "nearest_neighbours_Å": {"Ta–Nb": 2.76, "Ti–Nb": 2.82}, "neighbours": {"Ti1": "4 Nb (2 at 2.83 and 2 at 3.30 Å), 6 Ti (2 at 2.85, 2 at 2.94 and 2 at 3.27 Å) and 4 Ta (2 at 2.87 and 2 at 3.17 Å)", "Ti2": "2 Nb at 2.82 and 3.29 Å, 4 Ti (2 at 2.85, 1 at 2.93 and 1 at 3.24 Å) and 8 Ta at 2.85 to 3.42 Å", "Ti3": "2 Nb at 2.82 and 3.34 Å, 6 Ta at 2.82 to 3.51 Å and 6 Ti at 2.85 to 3.27 Å", "Ta1": "4 Nb (2 at 2.84 and 2 at 3.31 Å), 6 Ta (2 at 2.85, 2 at 2.87 and 2 at 3.23 Å) and 4 Ti (2 at 2.87 and 2 at 3.25 Å)", "Ta2": "2 Nb at 2.79 and 3.29 Å, 6 Ta (4 at 2.80 to 2.87 and 2 at 3.23 to 3.39 Å) and 6 Ti at 2.85 to 3.42 Å", "Ta3": "2 Nb at 2.76 and 3.33 Å, 4 Ta (1 at 2.80, 2 at 2.85 and 1 at 3.39 Å) and 8 Ti at 2.82 to 3.51 Å", "Nb": "6 Ta (3 at 2.76 to 2.84 and 3 at 3.29 to 3.33 Å), 6 Ti (3 at 2.82 to 2.83 and 3 at 3.29 to 3.34 Å) and 2 Nb at 2.85 Å"}, "lowest_mixture_of_other_formulas": [{"formula": "Ti", "share_of_atoms": 0.417}, {"formula": "Ta", "space_group": "P-42_1m", "share_of_atoms": 0.306, "formation_energy_eV_per_atom": -0.01, "lies_below_the_elements_reference": true, "structure_is_from": "the Materials Project"}, {"formula": "Ta2Nb3", "space_group": "C2/m", "share_of_atoms": 0.278, "formation_energy_eV_per_atom": -0.005, "structure_is_by_analogy": true}], "energy_above_that_mixture_meV_per_atom": 62}, "notes_on_the_results": {"notes": ["No lower state came from starting with parallel or opposed spins."]}, "run_times": {"relaxation_and_ground_state": ["The learned potential PET-MAD, first guess at the structure, which DFT may not use (12 atoms): 10 s on 4 vCPUs (Intel Xeon).", "r²SCAN single point (12 atoms, 48 k-points, spin-polarised): 39 s on 4 vCPUs (AMD EPYC).", "r²SCAN single point, 21 runs: from 8 s (12 atoms, 180 k-points, light settings) to 97 s (24 atoms, 90 k-points, spin-polarised, light settings) on 16 vCPUs (AMD EPYC), summing to 11 min.", "r²SCAN relaxation (12 atoms, 210 k-points, 7 steps): 28 s on 16 vCPUs (AMD EPYC).", "r²SCAN single point with band energies (12 atoms, 210 k-points, bands at 574 k-points): 35 s on 16 vCPUs (AMD EPYC).", "r²SCAN single point with density of states (12 atoms, 120 k-points, 960-point k-mesh for the density of states): 15 s on 16 vCPUs (AMD EPYC).", "r²SCAN+SOC single point with density of states (12 atoms, 120 k-points, 960-point k-mesh for the density of states): 1.8 min on 16 vCPUs (AMD EPYC).", "Together these used 3.8 vCPU-hours."]}}